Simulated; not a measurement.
{"material": "amorphous Si₇₅P₁₁Mg₈K₆ oxide", "nominal_atomic_percent": {"K": 2.08, "Mg": 2.77, "O": 65.34, "P": 3.81, "Si": 26.0}, "how_its_cells_were_made": "The learned potential PET-MAD-S 1.6 cooled 6 melts of about 100 atoms (starting temperature 4200 to 4500 K) at 93 to 99 K/ps, with its pressure corrected to DFT's, to 45% of their starting temperature, and then to 300 K in a few ps. VASP, in r²SCAN+rVV10 without spin, then relaxed each glass's atoms and volume at 0 K. Springs kept the hot anions from pairing. So fast a quench leaves more disorder than a real glass has, and the composition may really crystallise or unmix.", "cell": "Number 6 of 6. One cell's values scatter about the glass's.", "atoms_in_the_cell": {"K": 2, "Mg": 3, "O": 66, "P": 4, "Si": 26}, "structure": {"method": "A learned potential's quench, last relaxed in r²SCAN+rVV10 by our DFT code.", "cubic_cell_side_angstrom": 11.314, "positions_angstrom": {"K": [[9.47, 2.71, 0.47], [5.2, 2.56, 7.79]], "Mg": [[5.96, 2.39, 0.22], [4.39, 1.72, 2.58], [2.83, 2.18, 4.82]], "O": [[1.04, 8.67, 3.0], [7.18, 1.23, 5.99], [4.47, 10.56, 8.61], [3.64, 8.03, 3.71], [2.24, 6.08, 4.33], [8.87, 5.79, 8.53], [3.21, 9.79, 1.91], [6.63, 11.11, 3.93], [0.3, 9.82, 6.09], [2.41, 10.27, 4.37], [7.13, 4.09, 7.97], [2.17, 5.97, 10.01], [9.49, 3.6, 4.01], [2.83, 9.63, 6.83], [0.61, 11.05, 1.91], [4.59, 5.58, 3.14], [3.36, 10.21, 10.68], [1.69, 3.68, 4.11], [8.37, 7.83, 3.06], [9.66, 1.43, 5.4], [6.9, 0.41, 8.33], [7.02, 10.28, 10.35], [9.65, 8.16, 5.35], [0.0, 4.95, 11.23], [2.9, 2.88, 6.65], [6.94, 7.83, 5.21], [5.5, 9.32, 0.87], [5.03, 10.91, 6.04], [1.08, 7.14, 0.76], [11.13, 1.77, 3.26], [8.63, 5.87, 4.85], [6.73, 5.92, 9.78], [9.82, 4.28, 6.61], [9.83, 6.5, 1.37], [0.58, 5.26, 2.52], [6.08, 1.19, 1.79], [5.21, 0.88, 10.22], [10.34, 10.23, 3.87], [7.51, 1.42, 10.62], [10.21, 9.06, 1.54], [2.98, 5.41, 1.11], [4.84, 1.69, 4.54], [7.94, 8.24, 0.49], [0.13, 5.25, 8.57], [7.76, 10.53, 1.62], [4.68, 6.47, 5.58], [0.03, 1.28, 9.96], [2.78, 1.21, 10.85], [5.2, 8.54, 7.11], [2.49, 1.42, 2.95], [6.73, 6.52, 7.41], [5.52, 5.73, 0.64], [8.94, 10.45, 6.19], [0.48, 2.19, 7.6], [3.57, 7.78, 0.14], [0.85, 2.17, 0.93], [7.38, 4.12, 0.22], [2.72, 0.93, 8.51], [5.29, 3.88, 10.24], [8.53, 1.39, 2.91], [1.83, 0.7, 6.03], [1.57, 3.38, 9.94], [4.66, 3.38, 1.62], [11.27, 5.41, 4.86], [9.88, 3.28, 9.05], [9.43, 1.01, 7.91]], "P": [[6.74, 0.43, 9.79], [6.25, 4.84, 10.88], [1.15, 5.03, 3.95], [7.33, 5.48, 8.37]], "Si": [[10.14, 9.71, 5.41], [9.07, 7.92, 1.61], [3.92, 9.31, 0.54], [4.4, 9.94, 7.17], [3.83, 6.52, 4.2], [8.66, 0.72, 6.5], [2.02, 1.76, 7.32], [0.02, 6.0, 1.16], [9.77, 4.76, 5.08], [1.03, 1.28, 2.29], [3.66, 0.21, 9.74], [1.37, 1.95, 10.72], [7.24, 0.42, 2.56], [5.9, 0.62, 5.14], [4.44, 4.95, 1.65], [8.39, 7.45, 4.62], [5.85, 7.35, 6.3], [0.98, 4.87, 9.9], [1.8, 10.4, 5.86], [10.6, 1.86, 8.62], [11.21, 9.77, 2.57], [9.69, 1.98, 3.9], [10.0, 4.63, 8.17], [7.04, 9.6, 0.51], [2.51, 6.62, 0.14], [2.58, 9.16, 3.23]]}}, "density": {"method": "The volume that VASP's r²SCAN+rVV10 gave after the learned potential's quench.", "known_error": "It was 4% from the measured density (root mean square) in 45 oxide glasses and dense films.", "g_per_cm3": 2.36}, "thermal_conductivity": {"method": "Calculated by the harmonic theory of Allen and Feldman, in r²SCAN+rVV10 without spin, by our plane-wave PAW DFT code. That relaxed the cell's atoms again at its volume, to 0.003 eV/Å, and found its force constants by perturbation theory, at 500 eV and Γ. They were interpolated to 4×4×4 wavevectors, with the long-ranged forces of the Born charges. A mode's diffusivity sums its couplings to the others by the heat flux, and we gave that sum's delta function a Gaussian's standard deviation of 1.5 meV, which is four spacings of the lower half of the modes. The modes have Bose–Einstein statistics, and the structure is frozen at every temperature. Anharmonicity, the long free paths of sound waves, any electrons' heat and a film's interfaces are left out.", "known_error": "It usually reads low, and it failed its check on films. For about 55 bulk oxide glasses at room temperature, it gave a median 0.8 of the measured value, and 0.65 to 1.1 for eight in ten. About a quarter of those were measured as diffusivities, which we multiplied by our own heat capacities. For 19 oxide and nitride films the median was 0.8 too, but that range was 0.5 to 1.6, and it predicted the changes between one laboratory's films no better than assuming none. In–Zn and In–Ga–Zn oxides read 0.45 to 0.75, and no oxide of Hf or Zr could be checked. Other temperatures are nearly unchecked, and the cold values can be much lower still, as Si₃N₄'s was at 100 K.", "at_300_k_w_per_m_k": 0.913, "along_x_y_and_z_at_300_k_w_per_m_k": [1.0, 0.823, 0.912], "by_temperature_w_per_m_k": {"100 K": 0.451, "150 K": 0.63, "200 K": 0.755, "250 K": 0.846, "300 K": 0.913, "400 K": 1.01, "500 K": 1.06, "600 K": 1.1}}, "dielectric_response": {"method": "Perturbation theory in r²SCAN+rVV10 by our DFT code, on a shifted 2×2×2 mesh, with the ions' part from the harmonic modes at Γ. One soft mode can dominate that part in a cell.", "known_error": "These weren't themselves checked against measurements. In 356 oxide cells both constants were a median 2% above those of a method in VASP, whose static constant erred by about 25% against measured oxides. That one was 1.6 to 1.8 times too high for five of nine films with much La or Zr, and only 0.4 to 0.6 of the four highest measured constants, those of Nb₂O₅, SrTa₂O₆, LaLuO₃ and a bismuth borate.", "electronic_dielectric_constant": 2.22, "static_dielectric_constant": 4.39, "mean_born_charges_e": {"K": 1.19, "Mg": 1.96, "O": -1.61, "P": 3.39, "Si": 3.25}}, "run_times": ["r²SCAN+rVV10 relaxation, perturbation theory with a field and Allen–Feldman sums in our DFT code (101 atoms): 486 s on 16 vCPUs (AMD EPYC)."]}